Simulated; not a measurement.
{"formula": "CaFe2Al2C", "space_group": "P4/mmm", "property": "magnetic moments under pressure", "method": {"name": "r²SCAN, from cells of slightly less and more volume with the shape and atoms relaxed, at 0 K", "program": "dft", "known_error": "In our tests of r²SCAN on three strongly magnetic metals, the net moment's fall with pressure was within 12% of the measured one in two of them, but three times too small in YFe₂, and in 29 crystals whose d ln m/d ln V was 1 or more, another meta-GGA found no magnetic order in half, and typically differed by a factor of two in the rest."}, "notes": ["The remaining notes are on the crystal's structure and ground state.", "r²SCAN puts the magnetic metals Cr, Fe and Co too low in energy beside many of their compounds, so one that has been made can seem unstable, most of all where that element is among its competing phases.", "r²SCAN can give a metal moments that are too large, or that the real one lacks, and can choose the wrong order."], "caution": "The crystal's structure or ground state is in some doubt; see the notes after the results.", "values": {"log_moment_slope_with_log_volume": 1.77, "hydrostatic_bulk_modulus_GPa": 96.5}, "structure": {"cell": {"a": 3.898, "c": 5.741}, "sites": [["Ca", "1a", 0, 0, 0], ["Fe", "2e", 0, 0.5, 0.5], ["Al", "2h", 0.5, 0.5, 0.2329], ["C", "1b", 0, 0, 0.5]], "relaxed_in": "r²SCAN", "starting_structure": "a calculated one from the Alexandria database"}, "ground_state": {"method": "r²SCAN", "program": "dft", "energy_above_hull_meV_per_atom": 215, "magnetic_order": "antiferromagnetic"}, "notes_on_the_results": {"notes": ["With 2% less and more volume (steps of 0.02 in ln V), and the shape and atoms relaxed, in the same magnetic order, the pressure changes by +1.98 and −1.89 GPa, which is a bulk modulus of 96.5 GPa. Each 1% of volume changes a by 0.26% and c by 0.48%.", "The integral of the spin density's size, which is 0.76 μB per atom, changes by −3.86% when squeezed and by +3.20% when stretched, so d ln m/d ln V is 1.77.", "The remaining notes are on the crystal's structure and ground state.", "In its magnetic order, a distortion strains the crystal by up to 1.0%, which is averaged out in the structure that is given."]}, "run_times": {"this_property": ["r²SCAN relaxation in a fixed cell, 6 runs (12 atoms, 500 k-points, spin-polarised): from 18 s (1 step) to 31 s (3 steps) on 16 vCPUs (Intel Xeon), summing to 2.4 min."]}}